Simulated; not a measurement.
{"formula": "Pd3Cu2Au7", "space_group": "Fmmm", "property": "optical response and colour of a metal", "method": {"name": "r²SCAN", "program": "dft", "known_error": "In our tests on 21 metals, its reflectance near 633 nm missed the measured one by 4 percentage points in the median, but by 19 to 28 in copper, TiN and AuAl₂, and in an earlier test by 38 in VN."}, "notes": ["The spectrum is that of independent particles, without local fields or spin–orbit coupling. The free electrons' damping isn't calculated, but taken as 0.1 eV. The transitions between bands are smeared by 0.1 eV, and their lifetimes, which would smooth peaks and dips, are left out.", "A reflectance is a flat surface's at normal incidence, and the colour is that of its mirror reflection in daylight. They and ε are means over polarisations. The film is free-standing and has that mean ε, and the sunlight is AM1.5G. The sphere is far smaller than the wavelength, and a value for a range is a mean over photon energy.", "r²SCAN puts the filled d bands of Au too high, so any transitions from them begin too low, in a true metal by some tenths of an eV.", "The lowest plasmon is taken as the first energy at which ε₁ rises through zero with an ε₂ under 2, or under 5 if that zero is sharp."], "values": {"unscreened_plasma_energy_of_free_electrons_eV": 6.95, "least_unscreened_plasma_energy_over_polarisations_eV": 6.7, "polarisation_of_plasmon_and_onset": "none, as they are those of the mean ε", "lowest_plasmon_eV": null, "interband_onset_eV": null, "reflectance_percent": {"450 nm": 52, "550 nm": 56, "633 nm": 60, "650 nm": 61}, "permittivity_at_633_nm": {"ε1": -7.1, "ε2": 14}, "interband_ε2": {"0.5 eV": 34, "0.75 eV": 10, "1 eV": 8.8, "1.25 eV": 14, "1.5 eV": 15, "2 eV": 13, "3 eV": 9.8, "5 eV": 4.7}, "plasmonic_quality_−ε1/ε2_at_633_nm": 0.5, "colour_CIELAB": {"L*": 80, "a*": 1, "b*": 5, "C*": 5}, "sunlight_absorbed_by_an_opaque_piece_percent": 32, "daylight_through_a_10_nm_film_percent": 32, "width_of_hyperbolic_range_eV": 0.0, "absorption_of_a_small_sphere_in_water_um2_per_um3": {"400 to 700 nm": 22, "700 to 1350 nm": 5.5}, "mean_interband_ε2_from_800_to_2500_nm": 14}, "structure": {"cell": {"a": 5.716, "b": 7.701, "c": 17.366}, "sites": [["Pd", "4a", 0, 0, 0], ["Pd", "8i", 0, 0, 0.3303], ["Cu", "8i", 0, 0, 0.1679], ["Au", "4b", 0, 0, 0.5], ["Au", "8f", 0.25, 0.25, 0.25], ["Au", "16j", 0.25, 0.25, 0.0871]], "relaxed_in": "r²SCAN", "starting_structure": "a calculated one from the Alexandria database"}, "ground_state": {"method": "r²SCAN", "program": "dft", "energy_above_hull_meV_per_atom": 19, "magnetic_order": "none"}, "notes_on_the_results": {"notes": ["The free electrons' plasma energy is 6.95 eV (7.2 along a, 6.7 along b and 6.9 along c). The mean ε₁ first rises through zero at 5.45 eV, but with an ε₂ of 4.6 that is too damped to count as a plasmon. With such a loss a zero counts only if its width is under a fifth of its energy, and this one's width is more than that energy. The mean ε has no plasmon up to 24 eV.", "Up to 8 eV, the mean ε₂ of the transitions between bands has a local peak of 15 at 1.5 eV. It is already over 1 at 0.3 eV, the lowest energy that is looked at, so no onset is given.", "At 633 nm, depending on the polarisation, it reflects 62% along a, 58% along b and 61% along c, a contrast of 4 points.", "The absorption of a small sphere of it in water has no strong, clear peak between 0.5 and 5 eV, but rises to 85 μm² per μm³ by 5 eV. The sphere's plasmon needs ε₁ near −3.5 and a small ε₂.", "From 5.34 eV to 5.56 eV, ε₁ is negative for one polarisation and positive for another. But to count as hyperbolic it has to be larger in size than ε₂ in both, and no such range is 0.05 eV wide. Within that stretch it comes nearest at 5.44 eV, where ε is −0.12 + 4.5i along a, 0.12 + 4.6i along b and −0.03 + 4.7i along c.", "The remaining notes are on the crystal's structure and ground state.", "The crystal's relaxation began in space group C2/m with 12 atoms in the primitive cell, and ended within 0.03 Å of the higher symmetry of space group Fmmm."]}, "run_times": {"this_property": ["r²SCAN single point with independent-particle optics (12 atoms, 324 k-points, 188 bands, k·p interpolation between the k-points): 2.4 min on 16 vCPUs (AMD EPYC)."]}}